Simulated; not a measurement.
{"formula": "LiInPu2Cl8", "space_group": "P2/m", "property": "magnetic ground state among collinear orders", "method": {"name": "r²SCAN+rVV10", "program": "dft", "known_error": "On compounds of Ce, Yb and the actinides in our tests, it told rightly whether a magnet has a net moment or is an antiferromagnet in 29 of 41, and gave moments to 30 of 43 that have no magnetic order."}, "notes": ["The moments are spins alone, and a site's is that within a sphere whose radius is about 0.4 of its atom's shortest bond.", "The values with spin–orbit coupling rest on a further run, with no atom moved and the spins started along c. All the others leave it out. A small change in an actinide's spin doesn't show that the coupling matters little.", "A partly filled 5f shell has several states in r²SCAN, and a calculation can end in one that is up to 0.1 eV per atom above the lowest, with another gap and another ranking of the magnetic orders.", "The moments on plutonium are the spins alone, without the orbital moment, which opposes the spin and is usually as large or larger. The real moments on plutonium, and their order, may be quite different, or they may vanish. With five 5f electrons plutonium's real moment is about 1 μB at most, and with six it is zero, so a larger spin here doesn't mean a larger real moment.", "r²SCAN puts the filled 5f levels of plutonium too high and the empty ones too low, so the real gap may be much wider than r²SCAN's, as it was by 1.5 to 2 eV in our tests of three dioxides.", "With spin–orbit coupling a gap in r²SCAN+rVV10 is usually too narrow, so it needn't be nearer the real one than the gap without."], "caution": "Some of these results are doubtful; see the notes after them.", "structure": {"cell": {"a": 6.342, "b": 8.57, "c": 6.401, "beta": 94.41}, "sites": [["Li", "1a", 0, 0, 0], ["In", "1b", 0, 0.5, 0], ["Pu", "2l", 0.5, 0.2406, 0.5], ["Cl", "2m", 0.2648, 0, 0.6499], ["Cl", "2n", 0.2721, 0.5, 0.6165], ["Cl", "4o", 0.2466, 0.2123, 0.1496]], "relaxed_in": "r²SCAN+rVV10", "starting_structure": "a calculated one from the Alexandria database"}, "values": {"magnetic_order": "antiferromagnetic", "kind_of_order_is_decided_in_this_method": true, "net_moment_μB_per_formula_unit": 0.0, "site_moments_μB": {"Pu": [4.69, -4.69]}, "with_spin_orbit": {"sizes_of_spin_moments_μB": {"Pu": 4.52}}, "without_it_on_the_same_k_points": {"sizes_of_spin_moments_μB": {"Pu": 4.69}}, "list_of_orders": [{"order": "spins opposed in all of the Pu–Pu pairs at 4.12 Å, all at 4.45 Å, all at 6.34 Å and none at 6.40 Å", "energy_meV_per_magnetic_atom": -1.3}, {"order": "spins opposed in all of the Pu–Pu pairs at 4.12 Å, all at 4.45 Å, none at 6.34 Å and all at 6.40 Å", "energy_meV_per_magnetic_atom": -1.2}, {"order": "the ground state's order (spins opposed in all of the Pu–Pu pairs at 4.12 Å, all at 4.45 Å, none at 6.34 Å and none at 6.40 Å)", "energy_meV_per_magnetic_atom": -1.2}, {"order": "spins opposed in all of the Pu–Pu pairs at 4.12 Å, all at 4.45 Å, all at 6.34 Å and all at 6.40 Å", "energy_meV_per_magnetic_atom": -1.0}, {"order": "parallel spins", "energy_meV_per_magnetic_atom": 0}]}, "ground_state": {"method": "r²SCAN+rVV10", "program": "dft", "energy_above_hull_meV_per_atom": 103}, "notes_on_the_results": {"notes": ["By their coarse meshes of k-points, the list's energies can be several meV off.", "Spins are opposed in all of the Pu–Pu pairs at 4.12 Å and in all at 4.45 Å. The spins form alternating (010) layers, 4.1 to 4.4 Å apart.", "This is the lowest state found from 16 collinear starts. The list's distances and energies, per Pu, are from rougher runs with fewer k-points, on the structure relaxed from parallel spins. With the full k-points, and relaxed only where that promised a gain, this state lies 1.1 meV per Pu below parallel spins. Relaxing this order promised next to no gain, so its structure is the one to which the parallel start relaxed. The order that is lowest in the list has no final run to set against this one, so the pattern of the opposed spins is in doubt. The list leaves out further states, from −0.6 up."]}}